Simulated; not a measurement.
{"formula": "IrP3O9", "space_group": "P-1", "property": "point defect", "of": {"defect": "interstitial O"}, "method": {"name": "r²SCAN supercell at one k-point, searched from several starting structures in PBEsol, corrected for its size, and set against HSE06's band edges", "program": "VASP 6.6.1, with our DFT code for the band edges and the permittivity, and pydefect 0.10.1 for the correction", "known_error": "This sort of defect wasn't checked systematically, but donors' levels deeper than 0.1 eV were 0.4 eV from measured ones on average, and anion vacancies' 0.6 eV; formation energies were 0.5 eV off for Schottky and Frenkel pairs, nearly all in halides, and a like calculation of neutral oxygen vacancies was 0.8 eV off."}, "notes": ["Charges from 0 to −2 were calculated, in a supercell of 104 atoms whose images lie 11.7 Å apart. There, at one mean-value k-point, away from Γ, VASP relaxed eleven defect structures with PBEsol, and then, with r²SCAN, the best at each charge that the defect held. A relaxation stops, often at its first step in the second functional, once it is predicted to gain under 4 meV more in the first or 8 meV in the second, and that gain is counted. One that runs out of steps may have up to 50 meV left. The size correction (after Kumagai and Oba) uses a static permittivity of 4.5 to 4.6 by axis.", "The band edges are HSE06's, by our DFT code, 4.2 eV apart. Aligned by the mean electrostatic potential, HSE06's valence-band top lies 0.95 eV below r²SCAN's, and its conduction-band bottom 0.57 eV above r²SCAN's, whose gap is 2.71 eV with the supercell's settings. These values leave out spin–orbit coupling, which narrows the ground state's gap by 0.15 eV. Unless it is said below, a deep level stays put while those edges move, so its depth changes by that edge's shift.", "Only its likeliest places were calculated, so a lower one may have been missed. Only the nearest neighbours are listed, so longer bonds may be left out.", "The remaining notes are on the crystal's structure and ground state.", "In our tests on compounds of Rh, Ir, Pd, Pt or Au with oxygen or a halogen, the gap in r²SCAN was typically 30 to 50% narrower than HSE06's, which may itself be too wide.", "With spin–orbit coupling a gap in r²SCAN is usually too narrow, so it needn't be nearer the real one than the gap without."], "caution": "Some of these results are doubtful; see the notes after them.", "values": {"stable_charges": null, "transition_levels": null, "formation_energy_with_fermi_level_at_valence_band_top_eV": null, "formation_energy_with_fermi_level_in_mid_gap_eV": null}, "structure": {"cell": {"a": 5.012, "b": 7.053, "c": 10.382, "alpha": 98.48, "beta": 92.13, "gamma": 92.15}, "sites": [["Ir", "1a", 0, 0, 0], ["Ir", "1g", 0, 0.5, 0.5], ["P", "2i", 0.2363, 0.3076, 0.2303], ["P", "2i", 0.4767, 0.0478, 0.8202], ["P", "2i", 0.4997, 0.3349, 0.6411], ["O", "2i", 0.0858, 0.2925, 0.3505], ["O", "2i", 0.0904, 0.2688, 0.1003], ["O", "2i", 0.1873, 0.0789, 0.8429], ["O", "2i", 0.2042, 0.3538, 0.6254], ["O", "2i", 0.3297, 0.8779, 0.0689], ["O", "2i", 0.3385, 0.6613, 0.4769], ["O", "2i", 0.3807, 0.5133, 0.2387], ["O", "2i", 0.452, 0.8608, 0.3062], ["O", "2i", 0.485, 0.1721, 0.2305]], "relaxed_in": "r²SCAN", "starting_structure": "a calculated one from the Materials Project"}, "ground_state": {"method": "r²SCAN", "program": "our DFT code", "energy_above_hull_meV_per_atom": 0, "magnetic_order": "none"}, "notes_on_the_results": {"notes": ["The defect's levels aren't settled, since at a charge of −2 a run didn't finish or didn't settle.", "The study goes on without counting those runs of the defect, so none of the numbers below is settled. As the Fermi level rises through the gap, the defect's charge goes from 0 to −1, then −2. (0/−1) isn't settled: it comes out 0.02 eV above the valence-band top and 4.22 eV below the conduction-band bottom, but would move towards the trapped hole's level by as much as that one is too deep. The crossing (0/−2) doesn't depend on that, and lies 1.25 eV above the valence-band top. (−1/−2) lies 2.49 eV above the valence-band top and 1.75 eV below the conduction-band bottom: its hole traps itself on and around one Ir (one with 6 O neighbours). That comes from the closed shell's own orbital, counted from the band edge, which avoids the self-interaction that spreads such a carrier. This level moves with that edge, so HSE06's shift is no part of its depth.", "At a charge of −2, it has 1 P at 1.47 Å, and one P atom has moved 1.0 Å towards it. At a charge of 0, it has 1 P at 1.52 Å. At a charge of −1 the defect has the trapped hole. 55% of its orbital is on one Ir, with 33% in all on two O nearby. The Ir's 6 bonds to O, of 2.02 to 2.10 Å, shorten by between 0.02 and 0.09 Å. Farther out, one O at 4.37 Å moves most, by 0.21 Å inwards.", "Formation energy, not settled: 0.97 eV with the Fermi level in mid-gap (3.07 eV at the valence-band top and −2.89 eV at the conduction-band bottom), under the conditions of growth that favour the defect most, with a chemical potential, counted from the element at 0 K, of −1.10 eV for O, in equilibrium with O₂ gas at 1000 K and 1 bar. Under the conditions that favour it least, it costs 0.90 eV more. Where the energy is below zero, the defect would form until it had moved the Fermi level.", "At a charge of −1 the defect can capture an electron from the conduction-band bottom, which frees 1.75 eV. Its luminescence isn't settled, since its levels aren't, so these numbers are only for information. The atoms then move, by 2.2 amu^½ Å in mass-weighted distance, and give 0.71 eV to phonons, so the emission peaks at 1.03 eV. Of that relaxation, 0.22 eV is the correction for the cell's size, mostly for the ions' polarisation beyond it. The motion and its forces are only those within the cell. By the forces that set off that motion, the phonons' mean energy is 103 meV, and so the Huang–Rhys factor is 6.9. That makes the band 0.64 eV wide at half its height in the cold, and 0.65 eV at 300 K. The two states' parabolas cross 0.37 eV up, which is the classical barrier to capture without light. Any error in HSE06's gap passes into these energies.", "At a charge of −2 at least one starting structure didn't settle, or rearranged the whole cell, and is left out. No run was made at a positive charge, since the search stops where PBEsol shows no level of the defect's own for more holes, so such a state isn't ruled out."]}, "run_times": {"this_property": ["Our DFT code, r²SCAN single point (26 atoms, 30 k-points): 19 s on 4 vCPUs (AMD EPYC).", "Our DFT code, HSE06 single point with band energies (26 atoms, 30 k-points, bands at 6 k-points): 3.2 min on 16 vCPUs (AMD EPYC).", "Our DFT code, r²SCAN single point with band energies (26 atoms, 64 k-points, bands at 4 k-points): 11 s on 16 vCPUs (AMD EPYC).", "Our DFT code, r²SCAN DFPT Γ-point phonons, permittivity and Born charges with their ground state (26 atoms, 48 k-points, further k-points of its own for the field's response): 98 s on 16 vCPUs (AMD EPYC).", "pydefect, finite-size charge corrections, 14 runs: 2 to 4 s each on 4 vCPUs, summing to 41 s.", "Its runs, timed or not, include those on the perfect crystal, and any on an element, but not those behind its hull of competing phases."]}}